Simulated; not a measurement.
{"guest": "Br", "face": "Ir(111)", "about": "Br in place of Ir, from the face inwards. That bears on whether it gathers at the face of a growing film of Ir, or is buried in it. The face was cut from the crystal with a = 3.86 Å.", "method": "Plane-wave PAW DFT in VASP 6.6.1, with its usual datasets at 450 eV. rev-vdW-DF2 made the structures, from the proposals of the learned potential PET-MAD. RPBE, BEEF-vdW and r²SCAN+rVV10 are single points on those, with all lengths scaled to each one's own lattice. The face is an ideal one, in a small cell with no other defect, and energies are electronic unless they say otherwise. The slab is Ir54, 11.1 Å thick with its lowest 18 atoms held, in a cell of 0.58 nm² by 24.6 Å. Its k-mesh is 3×3 for structures and 4×4 shifted for energies, which are extrapolated from a Gaussian smearing of 0.2 eV, and have a dipole correction. The slab's runs have no spin, and each state was tested for a magnet from one start in rev-vdW-DF2. Against rev-vdW-DF2's, lengths are +0.7% in RPBE, +0.6% in BEEF-vdW, -0.4% in r²SCAN+rVV10. The guest is counted from HBr less ½ H2, in the gas, and the atom that it replaces from solid Ir.", "search": "One Ir atom was replaced in each of 3 of its planes. At each site, PET-MAD relaxed 32 starts up to 1.5 Å off the site, and DFT the lowest one or two that stayed within 2.4 Å of it and left the other atoms on theirs. Any structure in which whole planes of the film had slid was set aside, even if lower, since these values are for the unfaulted film. The guest may be lower between the atoms, on top of the face, or where a neighbour has filled the site, none of which is sought here, and nor is any barrier.", "known_errors": ["Our check against measurements, mostly quoted ones, had only lone atoms in pure metals, with no halogen and only two on a lattice site. It added the interstitials' zero-point energies. For the deepest H's energy against the enthalpy of solution in the bulk, in 14 cases (H), rev-vdW-DF2 was off by a mean 0.11 eV (24% of their mean size), and by 21% in the changes between them, which met our mark. The first figure is 42% in RPBE, 52% in BEEF-vdW and 23% in r²SCAN+rVV10. For the face's state against the deepest, beside the enthalpy of segregation, in 15 cases (C, S, Si and H), rev-vdW-DF2 was off by a mean 0.29 eV (23% of their mean size), and by 56% in the changes between them, which missed our mark. The first figure is 25% in RPBE, 25% in BEEF-vdW and 30% in r²SCAN+rVV10. Those on a lattice site were off by 0.70 eV (50%) and 0.75 eV (79%), against measurements that we had marked beforehand as weak.", "In random samples, the differences between a case's states and tops moved by a mean 0.01 eV (1% of their mean size) and at most 0.10 eV, in 174 cases, with two more k-points each way in rev-vdW-DF2. Lone atoms' formation energies then moved by a mean 0.01 eV (1% of their mean size) and at most 0.14 eV, in 171 cases. The Bader charges' grid wasn't tested.", "Our DFT code, a second code with its own datasets, differed on the energies between states and tops by a mean 0.02 eV (1% of their mean size) and at most 0.14 eV, in 122 cases, and in r²SCAN+rVV10 by a mean 0.02 eV (1% of their mean size) and at most 0.15 eV, in 122 cases. It didn't repeat the formation energies.", "On lattice sites, a larger slab moved those differences in rev-vdW-DF2 by a mean 0.11 eV (13% of their mean size) and at most 0.53 eV, in 18 cases, and the formation energies by a mean 0.09 eV (5% of their mean size) and at most 0.59 eV, in 20 cases.", "Between the atoms, a larger slab moved those differences in rev-vdW-DF2 by a mean 0.08 eV (4% of their mean size) and at most 0.37 eV, in 9 cases, and the formation energies by a mean 0.05 eV (4% of their mean size) and at most 0.20 eV, in 9 cases.", "With three times the starts, on the same potential, 1 of 119 states and 1 of 15 tops were new or over 0.05 eV lower."], "sites": [{"site_under_the_outermost_atoms_Å": 0.0, "outcome": "No minimum was found with the guest on that site. DFT's starts ended 2 with the guest over 2.4 Å from the site."}, {"site_under_the_outermost_atoms_Å": 2.2, "the_guest_lies": "in the site", "formation_energy_eV": {"rev-vdW-DF2": 4.31, "RPBE": 4.93, "BEEF-vdW": 4.58, "r²SCAN+rVV10": 4.78, "range": "0.62 eV, 13% of their mean size", "signs": "agree"}, "energy_over_that_at_4.4_Å_eV": {"rev-vdW-DF2": -0.36, "RPBE": -0.39, "BEEF-vdW": -0.34, "r²SCAN+rVV10": -0.44, "range": "0.10 eV, 26% of their mean size", "signs": "agree"}, "in_rev-vdW-DF2": {"move_off_the_site_Å": 0.48, "height_over_the_clean_face's_outermost_atoms_Å": -1.71, "nearest_neighbours_Å": {"Ir": [2.51, 2.51, 2.51, 2.8, 2.8, 2.8, 2.81, 2.81, 2.81]}, "bader_charge_e": 0.1, "largest_move_of_a_film_atom_Å": 0.19, "it_and_its_neighbours_Å": "Br 0.00 0.00 -1.71; Ir 1.49 -0.86 0.12; Ir -1.49 -0.86 0.12; Ir 0.00 1.72 0.12; Ir 1.37 -2.39 -2.19; Ir 2.76 0.01 -2.19; Ir -1.38 -2.39 -2.19; Ir 1.39 2.39 -2.19; Ir -2.76 0.01 -2.19; Ir -1.39 2.39 -2.19"}}, {"site_under_the_outermost_atoms_Å": 4.4, "the_guest_lies": "in the site", "formation_energy_eV": {"rev-vdW-DF2": 4.66, "RPBE": 5.33, "BEEF-vdW": 4.92, "r²SCAN+rVV10": 5.23, "range": "0.67 eV, 13% of their mean size", "signs": "agree"}, "in_rev-vdW-DF2": {"move_off_the_site_Å": 0.26, "height_over_the_clean_face's_outermost_atoms_Å": -4.43, "nearest_neighbours_Å": {"Ir": [2.57, 2.58, 2.62, 2.77, 2.78, 2.79, 2.79, 2.84, 2.85, 2.96, 2.97, 2.98]}, "bader_charge_e": 0.05, "largest_move_of_a_film_atom_Å": 0.12, "it_and_its_neighbours_Å": "Br 0.00 0.00 -4.43; Ir 2.57 -0.13 -4.37; Ir 1.16 2.30 -4.37; Ir 1.16 0.68 -6.68; Ir 1.15 -2.52 -4.38; Ir 1.16 -0.93 -2.07; Ir -1.62 2.27 -4.38; Ir -0.23 1.48 -2.07; Ir -0.24 -1.73 -6.66; Ir -1.63 0.68 -6.66; Ir -1.60 -2.49 -4.37; Ir -2.97 -0.13 -4.37; Ir -1.61 -0.92 -2.09"}}], "run_times": ["rev-vdW-DF2 single points on a crystal at several volumes in VASP (1 atoms): 359 s on 16 vCPUs (AMD EPYC).", "RPBE single points on a crystal at several volumes in VASP (1 atoms): 35 s on 16 vCPUs (AMD EPYC).", "BEEF-vdW single points on a crystal at several volumes in VASP (1 atoms): 226 s on 16 vCPUs (Intel Xeon).", "r²SCAN+rVV10 single points on a crystal at several volumes in VASP (1 atoms): 80 s on 16 vCPUs (AMD EPYC).", "a search with the learned potential PET-MAD, 4 runs (54 atoms): 49 to 87 s each on 16 vCPUs (AMD EPYC).", "rev-vdW-DF2 relaxation of a slab in VASP, with the learned potential PET-MAD choosing the steps, 7 runs (54 atoms): 801 to 2,540 s each on 16 vCPUs (AMD EPYC).", "rev-vdW-DF2 single point on a slab in VASP, with Bader's charges by critic2, 3 runs (54 atoms): 395 to 440 s each on 16 vCPUs (AMD EPYC).", "RPBE, BEEF-vdW and r²SCAN+rVV10 single points on a slab in VASP, 3 runs (54 atoms): 1,751 to 2,040 s each on 16 vCPUs (AMD EPYC, Intel Xeon).", "rev-vdW-DF2 test for spin in VASP, 3 runs (54 atoms): 1,408 to 7,313 s each on 16 vCPUs (AMD EPYC, Intel Xeon).", "rev-vdW-DF2 relaxation of a molecule, and its single points in four functionals, in VASP, 2 runs (2 atoms): 132 to 145 s each on 16 vCPUs (AMD EPYC)."]}